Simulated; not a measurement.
{"formula": "SmMn6Sn6", "space_group": "P6/mmm", "property": "plasma frequency and Fermi velocity", "method": {"name": "r²SCAN", "program": "Our DFT code and BoltzTraP2 26.3.1", "known_error": "In our tests on 28 metals, its plasma frequencies missed the measured ones by 13% in the median and were mostly too high, most of all in the magnets Fe and FeSn, at 1.7 and 2.6 times the measured."}, "notes": ["BoltzTraP2 interpolated the bands from 180 irreducible k-points. The sums over the Fermi surface are at 300 K, without spin–orbit coupling. The plasma frequency is Drude's, unscreened. All electrons are taken to have one mean free path λ, which isn't calculated. Correlations that make electrons heavier are left out.", "These are the figures of the magnetic order that is given, and can change much with that order.", "The remaining notes are on the crystal's structure and ground state.", "Sm is calculated as trivalent, with its 4f electrons held in the core, so their moment and levels are left out. Its PAW file is pslibrary's, regenerated with an added f projector that was set by agreement with VASP.", "The ground state's values with spin–orbit coupling are our DFT code's without it, plus the changes that VASP finds in r²SCAN, since our DFT code can't add it with our PAW files that hold 4f electrons in the core.", "r²SCAN can give a metal moments that are too large, or that the real one lacks, and can choose the wrong order.", "r²SCAN's large moments on Mn made several metals' volumes over 5% too large in our tests."], "caution": "The crystal's structure or ground state is in some doubt; see the notes after the results.", "values": {"plasma_frequency_eV": 3.42, "rms_fermi_velocity_1e5_m_per_s": 4.1, "resistivity_times_mean_free_path_1e-16_ohm_m2": 19.8, "lowest_plasma_frequency_eV": 2.94, "highest_plasma_frequency_eV": 3.64, "resistivity_times_mean_free_path_along_best_axis_1e-16_ohm_m2": 17.3, "resistivity_times_mean_free_path_along_worst_axis_1e-16_ohm_m2": 28.3, "spin_polarisation_of_current_percent": 34}, "structure": {"cell": {"a": 5.715, "c": 9.17}, "sites": [["Sm", "1a", 0, 0, 0], ["Mn", "6i", 0.5, 0, 0.2472], ["Sn", "2c", "1/3", "2/3", 0], ["Sn", "2d", "1/3", "2/3", 0.5], ["Sn", "2e", 0, 0, 0.3374]], "relaxed_in": "r²SCAN", "starting_structure": "a calculated one from the Materials Project"}, "ground_state": {"method": "r²SCAN", "program": "our DFT code", "energy_above_hull_meV_per_atom": 7, "magnetic_order_without_4f_moments": "ferromagnetic", "kind_of_order_is_decided_in_this_method": false}, "notes_on_the_results": {"notes": ["The plasma frequency is 3.64 eV in the ab plane and 2.94 along c, with a root mean square of 3.42.", "The resistivity times λ is 17.3 × 10⁻¹⁶ Ω m² in the ab plane and 28.3 along c, with a harmonic mean of 19.8.", "The mean plasma frequency is 2.80 eV for the majority spin and 1.97 eV for the minority spin, which add in squares. In these sums the two spins have 0.21 and 0.32 states per eV and atom, with root-mean-square velocities of 5.30 and 3.05 × 10⁵ m/s. With one relaxation time, the current's spin polarisation is 34%, in favour of the majority spin.", "The remaining notes are on the crystal's structure and ground state.", "The magnetic order is undecided, since the lowest states are too close to rank with confidence."]}, "run_times": {"this_property": ["Our DFT code, r²SCAN single point with band energies, 5 runs (13 atoms, 600 k-points, spin-polarised): from 22 s (bands at 30 k-points) to 65 s (bands at 320 k-points) on 16 vCPUs (AMD EPYC), summing to 3.4 min.", "BoltzTraP2, band interpolation and Boltzmann transport, 3 runs (13 atoms): from 9 s (15 bands, 30 irreducible k-points) to 12 s (16 bands, 180 irreducible k-points) on 4 vCPUs, summing to 32 s.", "Together these used 57 vCPU-minutes."]}}